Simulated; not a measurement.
{"formula": "MgRh2Sb", "space_group": "Fm-3m", "property": "orbital make-up of the electronic states", "method": {"name": "r²SCAN, with Löwdin's projections of the states", "program": "our DFT code", "known_error": "In our tests on 61 crystals, our DFT code and VASP agreed within 0.05 eV on a centre and 1 point on a share nine times in ten, but another choice of orbitals often changes a share by 10 to 60% of itself, and typically moves a centre by 0.1 eV, or by 0.3 for an early metal's d and 0.7 for a metal's p."}, "notes": ["Our DFT code projects the states on free atoms' orbitals, made orthogonal by Löwdin's method, and our own script averages over energy, so counts and shares are approximate.", "A shell's centre is the mean energy of the middle 80% of its filled states, over all its element's atoms, and its marks are the means around their 10% and 90% points. Its count includes its share of the bonds, so a formally empty shell has one too.", "Energies are from the Fermi level, and states are counted down to −12 eV, or −17 for Sb 5s and Sb 5p. A shell may have gaps between its marks, so its centre is a mean and needn't be a level. Weight in a distant band can pull a mark far out, and the centre too.", "Densities of states are of both spins, and are converged to about 5%, except beside narrow peaks and in dips. Those at the Fermi level are averaged over about 0.1 eV, so beside a steep edge they take in its tail.", "The rest of the states lies in shells that aren't named, such as most elements' outer s, or in no orbital, as between the atoms. Most metals' empty p shells aren't projected on, so their neighbours' counts and shares take in part of that weight.", "These states are calculated without spin–orbit coupling, which would split Sb 5p.", "The remaining notes are on the crystal's structure and ground state.", "The magnetic orders were compared without spin–orbit coupling, which is strong on Rh, and can change which is lowest."], "caution": "The crystal's structure or ground state is in some doubt; see the notes after the results.", "structure": {"cell": {"a": 6.31}, "sites": [["Mg", "4a", 0, 0, 0], ["Rh", "8c", 0.25, 0.25, 0.25], ["Sb", "4b", 0.5, 0.5, 0.5]], "relaxed_in": "r²SCAN", "starting_structure": "a calculated one from the Materials Project"}, "values": {"filled_shells": {"Rh 4d": {"electrons_per_atom": 8.7, "centre_eV": -2.98, "lower_mark_eV": -5.2, "upper_mark_eV": -1.4}, "Sb 5s": {"electrons_per_atom": 1.5, "centre_eV": -11.27, "lower_mark_eV": -12.0, "upper_mark_eV": -6.9}, "Sb 5p": {"electrons_per_atom": 3.5, "centre_eV": -5.23, "lower_mark_eV": -6.9, "upper_mark_eV": -1.7}}, "states_at_the_fermi_level_per_eV_per_atom": 0.54, "mean_states_per_eV_per_atom_in_ranges_from_the_fermi_level": {"−1.5 to 0 eV": 0.35, "−0.3 to 0 eV": 0.46, "0 to 0.3 eV": 0.82, "0 to 1.5 eV": 0.46}, "shares_at_the_fermi_level_percent": {"Rh 4d": 65, "Sb 5p": 18, "Sb 5s": 5, "the rest": 12}, "states_at_the_fermi_level_per_eV_per_atom_of_its_element": {"Rh 4d": 0.7, "Sb 5s": 0.12, "Sb 5p": 0.38}}, "ground_state": {"method": "r²SCAN", "program": "our DFT code", "energy_above_hull_meV_per_atom": 67, "magnetic_order": "ferromagnetic"}, "notes_on_the_results": {"notes": ["Within 1.5 eV of the Fermi level the density of states, per eV and atom and averaged over about 0.1 eV, is highest (0.91) at +0.15 eV. It stays above half of that from −0.18 to +0.58 eV. Within 1.5 eV of the Fermi level it is lowest (0.21) at the upper end of that range.", "The remaining notes are on the crystal's structure and ground state.", "Another structure of this formula, one from Alexandria in space group I4/mmm, lies 22 meV per atom below the crystal.", "DFT often gives a metal weak moments that the real one lacks, so this one's may not be real."]}, "run_times": {"this_property": ["Our DFT code, r²SCAN single point with density of states (4 atoms, 10×10×10 k-mesh, 18×18×18 k-mesh for the density of states, spin-polarised): 25 s on 4 vCPUs (AMD EPYC)."]}}